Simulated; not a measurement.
{"material": "amorphous SiO₂/largely crystalline HfO₂ with an oxide layer of 75% Lu and 25% Be", "family": "dipole layers between amorphous silica and largely crystalline hafnia", "design": {"dopant": "Lu", "codopant": "Be", "share": 25}, "added_cations_1e14_per_cm2": {"Be": 1.81, "Lu": 5.44}, "method": "Learned potentials made this structure. NEP89 quenched the two films, and PET-MAD relaxed them, and then, with every mass set to 25 u, melted the middle of the stack at 5000 K, held it at 3200 K for 4.5 ps, cooled it to 1400 K in 9 ps and then to 100 K, and relaxed it. r²SCAN at 500 eV (PAW, Γ point, dipole correction) then relaxed it for up to 12 steps, towards 0.12 eV/Å. Atoms tagged 0 stayed where the potentials put them, and those tagged 2 moved as one body. The undoped stacks' and crystalline oxides' values were calculated beforehand in the DFT code, with the same PAW files. A threshold shift is the vacuum step of a blank, which is the same stack with a layer of HfO₂, less this stack's.", "check_against_measurements": "This method missed its check: for six elements, differences between mean shifts were 0.32 V off, where 0.25 was allowed and predicting no change gives 0.44. That supports a large change's direction, and not its size. The other quantities are unchecked. No measured shift was compared for Be. No measured shift was compared for Lu.", "limits": "There is no silicon channel, gate metal or fixed charge, and the layer was put at the interface by hand. The potentials have no explicit long-range electrostatics. PET-MAD's energies favour large dipoles more than r²SCAN's do, so it probably exaggerates differences between layers. The slab's free faces can set its gap. The melt's height is fixed by an assumed volume for each oxide, which the added thickness mostly repeats.", "note": "This is one small glass. Its step scatters from glass to glass by 0.6 to 1.2 V, depending on the layer, so only the mean of many is a prediction. A state's shares are as the DFT code divides it among the atoms, and another division would give other shares.", "zero_of_the_shifts": "The blank only adds HfO₂ to HfO₂, which should shift nothing, yet its vacuum step lies 0.26 ± 0.05 V from that of the stack with no layer, for an unknown cause. So the zero of these shifts is unsure by about that much, and those from the blank were mostly more negative than the measured ones. This layer's mean shift is negative from the blank and positive from the stack with no layer, so the calculation doesn't show which way it moves a threshold.", "threshold_shift_of_all_cells_V": {"mean": -0.246, "standard_error": 0.077, "cells": 128, "mean_from_the_stack_with_no_layer": 0.019}, "r2SCAN": {"vacuum_step_hafnia_less_silica_eV": 0.088, "slab_gap_eV": 3.905, "highest_filled_state_shares": {"O": 0.95, "Si": 0.0, "Hf": 0.05, "Lu": 0.0, "Be": 0.0}, "lowest_empty_state_shares": {"O": 0.67, "Si": 0.2, "Hf": 0.05, "Lu": 0.07, "Be": 0.01}, "threshold_shift_V": -1.732, "largest_force_left_eV_per_angstrom": 0.085, "dopants": {"Be": {"effective_coordination_number": 2.99, "oxygen_bond_angstrom": 1.535, "share_of_its_oxygens_on_Si": 0.6, "share_of_its_oxygens_on_Hf": 0.2}, "Lu": {"effective_coordination_number": 5.31, "oxygen_bond_angstrom": 2.211, "share_of_its_oxygens_on_Si": 0.54, "share_of_its_oxygens_on_Hf": 0.54}}, "Si_O_Si_bridges": 40, "oxygens_on_one_Si": 16, "O_O_bonds": 0}, "structure_from_the_learned_potentials": {"cell_angstrom": [10.5, 10.5, 28.0], "elements": "O O O O O O Si Si Si O O O Si O Si Si Si Si O O O O O Si O O O Si O O Si O O O Si O O O Si O O Si O O O O O Si Si O Si O O O O O Si O O Si O Si O Si Si Si O O Si O O O O Hf Hf O Hf Hf O O Hf O O O Hf O O O O O O O Hf O Hf O O O O O Hf Hf O O O Hf Hf Hf O Hf O Hf O O O Hf O Hf O O O O O Hf O O O O O Hf O O Hf O Hf O O O Hf O O Hf Hf O O Lu O O Lu O O O Lu Be O Be O O Lu O O Lu Lu", "tags": "1100110000001101000110000111010110110110110000010000101110000101010101111222211212222121212221212122212221121111211212122121111222121111111122121111111111111111111", "positions_angstrom": [[4.55, 6.221, 15.117], [3.222, 5.703, 10.614], [2.245, 6.961, 5.804], [9.739, 0.756, 5.017], [9.757, 1.423, 9.448], [5.24, 10.356, 10.454], [4.377, 3.445, 6.585], [8.325, 4.834, 6.366], [2.793, 5.748, 6.732], [3.972, 4.904, 5.953], [1.731, 2.239, 8.656], [9.006, 8.667, 5.345], [8.035, 9.079, 15.661], [3.776, 1.571, 17.163], [6.05, 4.673, 8.594], [4.414, 9.187, 11.294], [5.438, 9.182, 6.422], [8.047, 7.608, 6.142], [8.058, 1.578, 6.788], [1.316, 1.272, 11.148], [3.998, 8.102, 10.128], [2.16, 9.079, 7.555], [0.265, 2.458, 6.594], [9.608, 6.411, 8.377], [4.755, 3.789, 8.146], [7.001, 3.857, 9.615], [2.996, 6.07, 13.103], [8.649, 0.598, 10.312], [3.973, 8.956, 5.746], [9.333, 6.369, 12.636], [6.451, 1.424, 6.666], [7.744, 1.734, 11.098], [1.41, 7.559, 11.542], [10.213, 9.863, 7.224], [9.777, 5.441, 11.435], [0.864, 5.023, 11.587], [1.187, 9.284, 5.147], [5.528, 6.009, 9.351], [5.559, 2.636, 13.31], [9.506, 5.06, 7.478], [9.501, 6.09, 9.945], [2.986, 6.524, 14.74], [5.422, 9.258, 8.065], [1.712, 4.614, 7.204], [3.032, 2.526, 6.472], [6.487, 8.022, 6.015], [5.645, 2.652, 5.954], [4.012, 6.622, 9.511], [9.346, 2.083, 5.928], [3.34, 6.514, 8.045], [2.411, 8.58, 6.019], [6.914, 4.845, 7.213], [3.126, 9.914, 11.951], [8.411, 7.38, 7.751], [0.85, 9.937, 9.508], [7.64, 10.215, 9.404], [0.868, 1.193, 9.621], [0.404, 7.352, 8.148], [8.251, 6.157, 5.429], [1.647, 2.975, 7.226], [6.047, 0.08, 5.862], [2.061, 6.126, 11.702], [5.942, 1.275, 8.199], [7.508, 3.346, 11.044], [10.173, 9.781, 5.604], [6.041, 10.387, 9.06], [8.738, 3.546, 5.444], [2.486, 8.029, 14.923], [0.667, 8.96, 8.168], [6.263, 3.597, 12.1], [9.246, 10.228, 11.558], [6.046, 1.152, 13.329], [2.118, 5.363, 15.45], [2.007, 4.52, 21.45], [9.004, 4.514, 21.456], [0.255, 0.379, 21.159], [0.261, 7.104, 22.552], [7.253, 8.493, 18.868], [5.558, 9.798, 19.21], [7.258, 5.629, 21.172], [10.436, 1.442, 15.27], [7.258, 0.38, 21.165], [5.51, 5.96, 22.983], [0.24, 3.101, 20.968], [3.757, 1.851, 22.551], [9.061, 9.47, 19.241], [2.005, 0.711, 22.968], [2.003, 4.331, 19.354], [5.504, 3.148, 22.936], [2.024, 9.483, 19.303], [2.015, 8.404, 22.915], [3.774, 8.353, 20.963], [0.252, 1.852, 22.55], [8.51, 5.068, 14.936], [3.765, 7.106, 22.551], [3.179, 6.846, 17.865], [9.011, 8.401, 22.928], [0.9, 0.147, 16.726], [2.011, 5.964, 22.974], [1.999, 3.15, 22.918], [5.511, 9.766, 21.447], [7.832, 3.179, 15.571], [9.007, 0.706, 22.976], [3.76, 0.38, 21.157], [5.515, 8.402, 22.926], [7.138, 3.12, 18.825], [5.464, 0.56, 17.546], [5.51, 4.515, 21.459], [3.914, 4.224, 17.365], [3.389, 2.725, 18.821], [9.52, 1.553, 18.796], [2.035, 5.285, 17.48], [5.502, 0.706, 22.974], [0.055, 5.444, 17.641], [8.801, 2.094, 14.113], [7.254, 1.852, 22.558], [6.906, 1.898, 16.957], [9.006, 9.765, 21.449], [3.976, 9.499, 17.043], [9.014, 5.958, 22.98], [3.765, 3.101, 20.97], [7.667, 6.778, 18.054], [3.762, 5.628, 21.166], [0.338, 0.071, 18.758], [5.974, 3.587, 14.589], [5.393, 1.894, 19.054], [7.285, 4.462, 17.136], [8.998, 3.149, 22.934], [7.253, 3.099, 20.973], [2.009, 9.77, 21.443], [1.074, 10.418, 13.914], [0.257, 5.626, 21.166], [3.772, 8.472, 18.81], [1.644, 1.659, 19.161], [0.134, 3.183, 18.688], [8.897, 4.122, 19.315], [3.517, 0.807, 14.753], [5.463, 7.368, 18.968], [2.511, 9.904, 15.625], [1.64, 3.213, 17.161], [0.255, 8.351, 20.966], [7.263, 7.106, 22.558], [8.861, 5.919, 16.774], [7.264, 8.35, 20.968], [7.052, 9.436, 16.953], [5.176, 5.374, 13.287], [5.73, 4.445, 19.321], [8.884, 7.725, 15.881], [2.526, 1.407, 12.935], [3.99, 3.065, 13.205], [6.851, 6.528, 13.389], [1.379, 2.498, 14.426], [3.124, 2.953, 15.617], [6.424, 8.009, 13.334], [5.35, 8.427, 12.356], [8.297, 6.028, 13.694], [8.87, 4.07, 11.465], [7.152, 9.012, 14.264], [7.958, 0.328, 13.282], [8.967, 10.346, 15.248], [9.6, 2.825, 16.524], [0.94, 9.522, 11.889], [5.457, 5.743, 17.672]]}, "structure_after_r2SCAN": {"cell_angstrom": [10.5, 10.5, 28.0], "elements": "O O O O O O Si Si Si O O O Si O Si Si Si Si O O O O O Si O O O Si O O Si O O O Si O O O Si O O Si O O O O O Si Si O Si O O O O O Si O O Si O Si O Si Si Si O O Si O O O O Hf Hf O Hf Hf O O Hf O O O Hf O O O O O O O Hf O Hf O O O O O Hf Hf O O O Hf Hf Hf O Hf O Hf O O O Hf O Hf O O O O O Hf O O O O O Hf O O Hf O Hf O O O Hf O O Hf Hf O O Lu O O Lu O O O Lu Be O Be O O Lu O O Lu Lu", "tags": "1100110000001101000110000111010110110110110000010000101110000101010101111222211212222121212221212122212221121111211212122121111222121111111122121111111111111111111", "positions_angstrom": [[4.487, 6.392, 14.994], [3.233, 5.721, 10.595], [2.245, 6.961, 5.804], [9.739, 0.756, 5.017], [9.717, 1.435, 9.345], [5.242, 10.348, 10.455], [4.377, 3.445, 6.585], [8.325, 4.834, 6.366], [2.793, 5.748, 6.732], [3.972, 4.904, 5.953], [1.731, 2.239, 8.656], [9.006, 8.667, 5.345], [7.926, 9.226, 15.514], [3.633, 1.777, 17.0], [6.05, 4.673, 8.594], [4.319, 9.216, 11.249], [5.438, 9.182, 6.422], [8.047, 7.608, 6.142], [8.058, 1.578, 6.788], [1.178, 1.315, 11.11], [3.962, 8.136, 10.059], [2.16, 9.079, 7.555], [0.265, 2.458, 6.594], [9.608, 6.411, 8.377], [4.755, 3.789, 8.146], [7.056, 3.877, 9.559], [2.93, 6.237, 13.008], [8.621, 0.634, 10.246], [3.973, 8.956, 5.746], [9.336, 6.461, 12.589], [6.451, 1.424, 6.666], [7.722, 1.781, 11.029], [1.362, 7.614, 11.345], [10.213, 9.863, 7.224], [9.77, 5.488, 11.425], [0.855, 5.071, 11.542], [1.187, 9.284, 5.147], [5.532, 6.016, 9.344], [5.442, 2.782, 13.17], [9.506, 5.06, 7.478], [9.467, 6.108, 9.931], [2.918, 6.702, 14.632], [5.422, 9.258, 8.065], [1.712, 4.614, 7.204], [3.032, 2.526, 6.472], [6.487, 8.022, 6.015], [5.645, 2.652, 5.954], [4.019, 6.64, 9.498], [9.346, 2.083, 5.928], [3.34, 6.514, 8.045], [2.411, 8.58, 6.019], [6.914, 4.845, 7.213], [3.034, 9.996, 11.834], [8.411, 7.38, 7.751], [0.829, 9.959, 9.482], [7.627, 10.214, 9.362], [0.818, 1.2, 9.577], [0.404, 7.352, 8.148], [8.251, 6.157, 5.429], [1.647, 2.975, 7.226], [6.047, 0.08, 5.862], [2.025, 6.205, 11.614], [5.942, 1.275, 8.199], [7.518, 3.403, 11.014], [10.173, 9.781, 5.604], [6.028, 10.388, 9.057], [8.738, 3.546, 5.444], [2.404, 8.204, 14.78], [0.667, 8.96, 8.168], [6.25, 3.715, 12.004], [9.201, 10.277, 11.497], [5.925, 1.295, 13.194], [2.042, 5.528, 15.3], [1.848, 4.729, 21.263], [8.845, 4.723, 21.269], [0.096, 0.587, 20.971], [0.102, 7.312, 22.364], [7.096, 8.685, 18.697], [5.41, 9.994, 19.036], [7.099, 5.838, 20.984], [10.316, 1.623, 15.148], [7.099, 0.589, 20.978], [5.351, 6.168, 22.795], [0.081, 3.309, 20.78], [3.598, 2.059, 22.364], [8.895, 9.674, 19.056], [1.846, 0.919, 22.781], [1.862, 4.529, 19.173], [5.345, 3.357, 22.748], [1.876, 9.688, 19.114], [1.856, 8.612, 22.727], [3.615, 8.561, 20.776], [0.093, 2.06, 22.363], [8.402, 5.199, 14.819], [3.606, 7.314, 22.364], [2.982, 7.094, 17.652], [8.852, 8.61, 22.741], [0.773, 0.333, 16.575], [1.852, 6.172, 22.787], [1.84, 3.359, 22.73], [5.352, 9.974, 21.26], [7.695, 3.337, 15.423], [8.848, 0.914, 22.789], [3.601, 0.589, 20.969], [5.356, 8.61, 22.739], [6.974, 3.32, 18.663], [5.318, 0.763, 17.384], [5.351, 4.723, 21.272], [3.76, 4.425, 17.217], [3.233, 2.912, 18.666], [9.37, 1.748, 18.62], [1.897, 5.488, 17.339], [5.343, 0.914, 22.787], [-0.072, 5.641, 17.482], [8.67, 2.243, 13.977], [7.096, 2.06, 22.371], [6.775, 2.067, 16.79], [8.847, 9.973, 21.262], [3.86, 9.706, 16.881], [8.854, 6.167, 22.793], [3.606, 3.31, 20.783], [7.528, 6.969, 17.91], [3.603, 5.836, 20.979], [0.178, 0.253, 18.605], [5.801, 3.732, 14.462], [5.246, 2.078, 18.89], [7.112, 4.637, 16.959], [8.839, 3.357, 22.747], [7.094, 3.307, 20.786], [1.85, 9.978, 21.256], [0.988, 10.554, 13.808], [0.098, 5.835, 20.978], [3.622, 8.678, 18.635], [1.496, 1.86, 18.986], [-0.02, 3.372, 18.51], [8.736, 4.341, 19.106], [3.428, 0.966, 14.616], [5.299, 7.565, 18.766], [2.393, 10.09, 15.488], [1.482, 3.408, 16.975], [0.096, 8.56, 20.778], [7.104, 7.314, 22.37], [8.709, 6.06, 16.672], [7.105, 8.558, 20.781], [6.926, 9.605, 16.775], [5.101, 5.544, 13.131], [5.572, 4.645, 19.142], [8.74, 7.848, 15.715], [2.445, 1.549, 12.817], [3.892, 3.219, 12.959], [6.818, 6.645, 13.259], [1.26, 2.643, 14.262], [2.985, 3.174, 15.475], [6.341, 8.105, 13.248], [5.158, 8.395, 12.345], [8.253, 6.178, 13.617], [8.876, 4.109, 11.462], [7.045, 9.158, 14.111], [7.848, 0.474, 13.16], [8.87, 10.484, 15.101], [9.456, 3.003, 16.373], [0.863, 9.56, 11.88], [5.31, 5.941, 17.473]]}, "run_times": ["melt and quench of 2 cells with the learned potential PET-MAD, 64 runs (163 atoms): 2,660 to 5,688 s each on 4 vCPUs (AMD EPYC, Intel Xeon).", "r²SCAN relaxation, 128 runs (163 atoms): 134 to 571 s each on 16 vCPUs (AMD EPYC, Intel Xeon).", "HSE06 single point, 4 runs (163 atoms): 427 to 854 s each on 16 vCPUs (AMD EPYC, Intel Xeon)."]}